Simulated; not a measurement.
{"property": "binding of a point defect to a dislocation", "host": "ZnSe", "host_structure": "zinc-blende", "dislocation": "perfect screw dislocation", "burgers_vector": "1/2⟨110⟩, 4.01 Å long", "line": "⟨110⟩", "form": "another bonding, which relaxed from the start 'glide set, reconstructed with a double period'", "defect": "interstitial Na", "series": ["Interstitials at the perfect screw dislocation (glide set) in ZnSe, by defect", "Interstitial Na at the dislocations of ZnSe, by dislocation"], "definition": "The defect's energy in the perfect crystal less that at its best place found at the core, each over the same cell without it, so that a positive value means attraction. The defect is defined by the atoms added and removed, and may take any shape. The main value has the Fermi level at the middle of each method's own gap, and on each side the charge that HSE06 makes stable there, among those found. The cores' own bands keep their filling.", "cell": "A periodic cell of 576 atoms, 16.0 Å long along the line, has two straight dislocations of opposite sign. Each lies 20 Å from the nearest other, and the cell was strained to cancel its mean stress, except along the line. They were begun undissociated, and the cell is too small for widely split partials. One dislocation takes the defect.", "method": "Plane-wave PAW DFT in our DFT code, at 0 K, with no vibrations or spin–orbit coupling. Every run has a cutoff of 330 eV (the middle of its fade, and below the program's default for many elements), with our DFT code's larger frozen core for Se, and Gaussian smearing of 0.01 eV. r²SCAN relaxed the structures, at its own lattice. The values in HSE06 and a dielectric-dependent r²SCAN hybrid (15.6% exact exchange, which is 1/ε∞ in r²SCAN) are single points on those. Each supercell's energy follows our DFT code's search for lower electronic states, magnetic ones included. The reference is a perfect supercell of 576 atoms with the same length along the line. Forces are under 0.02 eV/Å, at the k-point (¼, ¼, ¼). Charged cells have Kumagai and Oba's correction, with r²SCAN's static permittivity (a mean of 9.5), and the two cells are aligned by the potential at the atoms farthest from the cores. A charge counts only where our own test finds its carriers bound to the defect, and not spread through the cell or along a core. A carrier that only a hybrid's own relaxation would trap is missed.", "search": "At the core the learned potential PET-MAD made 96 relaxations, from unlike hollows and other places and from random leaps. At each charge of the main search another learned potential relaxed 76 starts. In 304 more in all, the interstitial had changed places with a near atom. DFT relaxed 30 structures: the lowest of those, and at other charges its own lowest and some with a bond opened. The perfect crystal was searched likewise, with 6 in DFT.", "known_errors": "This kind of calculation missed its small check against measurements. In Si, r²SCAN binds neutral O 44% and neutral B 90% more strongly than measured, and neutral Au 53% more weakly, though measurements average over sites. A weaker check of sites, mostly against images of nitride alloys, passed with 9 of 10: in eight cases in GaN, AlN and diamond (four from one experiment) r²SCAN puts the solute on the observed side of the core, as its size alone would, and in GaN it picks the dislocation that gathers more Al, but not the one that gathers more Mg. Binding energies in other hosts, and the charge levels, are unchecked. In 15 repeats, a cell with 1.8 times the atoms changed r²SCAN's binding by 0.025 eV (3%) on average, and by up to 0.08 eV (20%) for a charged dopant in GaAs. In 5, a longer line changed it by 0.016 eV (1%) on average. In 29 random cases, two searches from different seeds, one twice as wide and neither with exchanges of atoms, gave main values within 0.05 eV in 25. For a vacancy and an interstitial in SiC they differed by 0.6 and 0.7 eV (19 and 66%). In 6 cases the energy at some charge differed by over 0.1 eV, so the other charges and the levels are less sure. On 67 bindings in 14 semiconductors, r²SCAN in VASP differed by 0.024 eV (2%) on average, and at most by 0.18 eV (43%), for Cu in InP. That leaves out five in which VASP ended in another spin state, and those in which it gave no value. In 58 tests of r²SCAN, PBEsol and RPBE on small cells, these settings gave forces within 0.5% of those at 600 eV with the default cores.", "doubts": ["Some of these results are doubtful; see the notes after them."], "charge": {"at_the_core": 1, "in_the_perfect_crystal": 1}, "binding_energy_eV": {"r²SCAN": 0.86, "HSE06": 0.8, "dielectric-dependent r²SCAN hybrid": 0.89}, "agreement": "All find attraction. They span 0.09 eV, or 11% of their mean size.", "by_charge": {"+3": {"r²SCAN at the core": "6 Se + 5 Zn at 2.87–3.45 Å, 0.0 μB", "r²SCAN in the perfect crystal": "leaves holes in a band"}, "+2": {"r²SCAN at the core": "5 Se + 5 Zn at 2.82–3.38 Å, 1.0 μB", "r²SCAN in the perfect crystal": "not calculated"}, "+1": {"r²SCAN at the core": "4 Se + 4 Zn at 2.64–3.11 Å, 0.0 μB", "r²SCAN in the perfect crystal": "4 Zn + 6 Se at 2.69–2.85 Å, 0.0 μB", "binding_eV": {"r²SCAN": 0.86, "HSE06": 0.8}}, "0": {"r²SCAN at the core": "5 Se + 2 Zn at 2.73–3.39 Å, 1.0 μB", "r²SCAN in the perfect crystal": "leaves electrons in a band"}, "−1": {"r²SCAN at the core": "5 Se + 3 Zn at 2.76–3.36 Å, 0.0 μB", "r²SCAN in the perfect crystal": "leaves electrons in a band"}, "−3": {"r²SCAN at the core": "leaves electrons in a band", "r²SCAN in the perfect crystal": "not calculated"}}, "charge_levels": {"about": "Transitions between the charges that count, in eV above the perfect crystal's valence edge, so with no shallow, hydrogen-like ones. HSE06 has only the charges that r²SCAN makes stable, or nearly so, in or near its gap, at the core or in the crystal. The core's are given only within the window in which the clean core stays neutral, as judged by the clean array's bands and by opening or forming a bond to trap two carriers, with like trials of one. Here it's narrowed by a deeper trap, which separate runs found by relaxing a guest's charged form without the guest.", "r²SCAN": {"crystal's_gap": 1.88, "in_the_perfect_crystal": "none found", "window": [0.12, 1.77], "at_the_core": {"+2/+1": 0.17, "+1/−1": 1.58}, "binding_eV_with_the_Fermi_level_at_the_window's_ends": [0.92, 1.25]}, "HSE06": {"crystal's_gap": 2.42, "in_the_perfect_crystal": "none found", "window": [0.4, 2.31], "at_the_core": {"+3/+1": 0.49, "+1/−1": 1.98}, "binding_eV_with_the_Fermi_level_at_the_window's_ends": [0.98, 1.46]}}, "by_place": {"about": "r²SCAN's binding at each unlike place that it relaxed, with the charge +1 there and in the perfect crystal.", "columns": ["x from the core's middle (Å)", "y", "the clean site's volume (% over the crystal's)", "nearest atoms", "binding (eV)"], "rows": [[7.7, 0.7, -0.3, "4 Se + 4 Zn at 2.64–3.11 Å", 0.86], [2.2, -0.1, 2.4, "5 Se at 2.70–3.09 Å", 0.86], [3.7, 1.0, 0.2, "5 Se + 3 Zn at 2.60–3.16 Å", 0.81], [-0.6, -1.8, 4.6, "5 Se + 4 Zn at 2.70–3.19 Å", 0.7], [3.8, 0.9, 0.2, "6 Se + 4 Zn at 2.74–3.26 Å", 0.7], [-1.3, 0.0, 5.4, "5 Se + 2 Zn at 2.68–3.30 Å", 0.59], [4.4, -1.1, -0.8, "4 Se + 4 Zn at 2.61–3.20 Å", 0.35]]}, "structures_in_r²SCAN": {"about": "Of the main states. Atoms are given in Å from the guest, with z along the line, and at the core y normal to {111}. The crystal's nearest neighbours are 2.45 Å apart. An interstitial's clean site is the six nearest atoms of the clean cell. A Löwdin charge depends on its basis, and suits only a comparison of the two places.", "clean_core": {"period_ang": 4.01, "in_8.01_ang_of_line": {"rings_of_3_4_5_or_7_atoms": {}, "atoms_without_their_four_usual_neighbours": {"Se bonded to 3 Zn": 2, "Zn bonded to 3 Se": 2}}, "shortest_and_longest_bonds_ang": {"Zn–Se": [2.31, 2.59]}, "least_and_greatest_bond_angle_deg": [86, 135]}, "at_the_core": {"ang_from_the_core's_middle": 7.7, "clean_site's_Voronoi_volume_percent_over_the_crystal's": -0.3, "electron's_potential_energy_at_the_clean_site_over_the_far_atoms'_eV": 0.07, "nearest_atoms": "4 Se + 4 Zn at 2.64–3.11 Å", "host_atoms_that_moved_over_0.3_bonds": 9, "Lowdin_charge_e": 0.61, "moment_added_to_the_cell_muB": 0.0, "charge_correction_eV": 0.05, "atoms": ["Na 0.00 0.00 0.00", "Se -0.06 -1.65 -2.06", "Se -0.21 -1.54 2.33", "Se -1.78 1.87 1.14", "Zn -2.36 -0.70 1.46", "Se 1.83 1.84 -1.26", "Zn 2.14 -0.68 -1.95", "Zn 0.62 2.79 0.87", "Zn 2.01 -0.62 2.30", "Se 3.18 -1.37 0.18", "Se -3.29 -1.38 -0.64", "Se 1.82 1.85 2.75", "Se -1.67 1.77 -2.99", "Zn -2.88 2.61 -0.91", "Zn -1.52 -0.67 -3.65", "Zn 0.63 2.65 -3.23", "Zn -0.13 -3.86 1.73"]}, "in_the_perfect_crystal": {"nearest_atoms": "4 Zn + 6 Se at 2.69–2.85 Å", "host_atoms_that_moved_over_0.3_bonds": 0, "Lowdin_charge_e": 0.6, "moment_added_to_the_cell_muB": 0.0, "charge_correction_eV": 0.08, "atoms": ["Na 0.00 0.00 0.00", "Zn 1.27 -0.90 2.19", "Zn -2.54 -0.90 0.00", "Zn 1.27 -0.90 -2.19", "Zn 0.00 2.69 0.00", "Se -2.32 1.64 0.00", "Se -1.16 -1.64 2.01", "Se 1.16 1.64 2.01", "Se 1.16 1.64 -2.01", "Se -1.16 -1.64 -2.01", "Se 2.32 -1.64 0.00"]}}, "notes_on_the_results": {"doubts": ["Atoms over two bonds from the defect moved by up to 1.4 Å, so the core has shifted or been rebuilt, and the value holds for one defect in each 16 Å of line."]}, "run_times": ["r²SCAN relaxation of the host alone in the dipole's cell, with a search for lower electronic states, in our DFT code (576 atoms): 44 s on one H100.", "a search of a defect's sites and shapes, with the learned potential PET-MAD, 2 runs (576 atoms): 232 to 547 s each on 16 vCPUs (AMD EPYC, AMD EPYC 9755).", "r²SCAN relaxation of the defect in the dipole's cell, with a search for lower electronic states, in our DFT code, 30 runs (577 atoms): 44 to 150 s each on one H100.", "relaxations with a learned potential, and not DFT, 16 runs (577 atoms): 4 to 26 s each on one shared H100.", "r²SCAN relaxation of the host after the guest has left, in the dipole's cell, with a search for lower electronic states, in our DFT code, 10 runs (576 atoms): 45 to 66 s each on one H100.", "HSE06 single point of the defect in the dipole's cell, with a search for lower electronic states, in our DFT code, 5 runs (577 atoms): 95 to 103 s each on one H100.", "HSE06 single point of the host alone in the dipole's cell, with a search for lower electronic states, in our DFT code (576 atoms): 98 s on one H100.", "r²SCAN relaxation of carriers that the clean core traps, in the dipole's cell, with a search for lower electronic states, in our DFT code, 8 runs (576 atoms): 47 to 140 s each on one H100.", "dielectric-dependent r²SCAN hybrid single point of the defect in the dipole's cell, with a search for lower electronic states, in our DFT code (577 atoms): 135 s on one H100.", "dielectric-dependent r²SCAN hybrid single point of the host alone in the dipole's cell, with a search for lower electronic states, in our DFT code (576 atoms): 144 s on one H100.", "r²SCAN relaxation of the host alone in the perfect supercell, with a search for lower electronic states, in our DFT code (576 atoms): 46 s on one H100.", "r²SCAN relaxation of the defect in the perfect supercell, with a search for lower electronic states, in our DFT code, 6 runs (577 atoms): 42 to 56 s each on one H100.", "HSE06 single point of the defect in the perfect supercell, with a search for lower electronic states, in our DFT code (577 atoms): 100 s on one H100.", "HSE06 single point of the host alone in the perfect supercell, with a search for lower electronic states, in our DFT code (576 atoms): 96 s on one H100.", "dielectric-dependent r²SCAN hybrid single point of the defect in the perfect supercell, with a search for lower electronic states, in our DFT code (577 atoms): 135 s on one H100.", "dielectric-dependent r²SCAN hybrid single point of the host alone in the perfect supercell, with a search for lower electronic states, in our DFT code (576 atoms): 143 s on one H100."]}